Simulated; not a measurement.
{"formula": "U2Os2Zn", "space_group": "Immm", "property": "Bader charges", "method": {"name": "r²SCAN, with Bader's analysis of the density", "program": "our DFT code", "known_error": "In our tests on over 100 crystals, our DFT code's and VASP's mean charges of an element differed by 0.01 e in the median, and by about 0.3 e at most, in perchlorates, where our DFT code's match a calculation with all the electrons."}, "notes": ["A Bader charge is not an oxidation state: in a salt it's usually smaller, and in an alloy it also counts how the atoms share the space.", "Our own script averages the atoms' charges, and gives any maximum of the density on a bond between two like atoms of a non-metal or metalloid to those atoms.", "Electrons between the atoms, as in an electride, count as an atom's unless the density has a maximum there.", "The values leave out spin–orbit coupling.", "The remaining notes are on the crystal's structure and ground state.", "A partly filled 5f shell has several states in r²SCAN, and a calculation can end in one that is up to 0.1 eV per atom above the lowest, with another gap and another ranking of the magnetic orders. In our tests, r²SCAN's volumes for metals with moments on uranium ran from 4% too small to 7% too large.", "DFT can miss strong correlation in the 5f bands of uranium, so the real states at the Fermi level may be quite different.", "r²SCAN can give a metal moments that are too large, or that the real one lacks, and can choose the wrong order."], "caution": "The crystal's structure or ground state is in some doubt; see the notes after the results.", "structure": {"cell": {"a": 4.432, "b": 5.754, "c": 7.389}, "sites": [["U", "4i", 0, 0, 0.3172], ["Os", "4g", 0, 0.2483, 0], ["Zn", "2b", 0, 0.5, 0.5]], "relaxed_in": "r²SCAN", "starting_structure": "a calculated one from the Alexandria database"}, "values": {"mean_charges_e": {"U": 1.15, "Os": -1.17, "Zn": 0.04}, "mean_basin_volumes_Å3": {"U": 19.2, "Os": 20.9, "Zn": 14.0}}, "ground_state": {"method": "r²SCAN", "program": "our DFT code", "energy_above_hull_meV_per_atom": 0, "magnetic_order": "ferromagnetic"}, "notes_on_the_results": {"notes": ["The remaining notes are on the crystal's structure and ground state.", "The ground state's moments on uranium are the spins alone, without the orbital moments that spin–orbit coupling brings. The real moments on uranium, and their order, may be quite different, and in many such metals they vanish."]}, "run_times": {"this_property": ["Our DFT code, r²SCAN single point with Bader charges (5 atoms, 1,152 k-points, spin-polarised): 83 s on 4 vCPUs (AMD EPYC)."]}}